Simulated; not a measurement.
{"formula": "AlRuO4", "space_group": "P2_1/c", "property": "band gap", "method": {"name": "HSE06, without phonons or spin–orbit coupling", "program": "dft", "known_error": "In our one test on a magnet of a 4d or 5d metal HSE06's gap was about 2 eV wider than the measured one, and in 44 magnetic insulators of 3d metals it missed by 0.7 eV on average."}, "notes": ["Whether the gap is direct is judged in the zone of the magnetic cell, which is twice as large as the crystal's primitive cell and folds its bands.", "The remaining notes are on the crystal's structure and ground state.", "r²SCAN can choose the wrong magnetic order, or give one to a crystal that really has none."], "caution": "Some of these results are doubtful; see the notes after them.", "values": {"band_gap_eV": 1.76, "gap_type": "indirect", "least_direct_gap_eV": 1.85}, "structure": {"cell": {"a": 5.343, "b": 4.495, "c": 5.357, "beta": 114.05}, "sites": [["Al", "2a", 0, 0, 0], ["Ru", "2d", 0.5, 0, 0.5], ["O", "4e", 0.1496, 0.1975, 0.3456], ["O", "4e", 0.3424, 0.692, 0.6476]], "relaxed_in": "r²SCAN", "starting_structure": "a calculated one from the Alexandria database"}, "ground_state": {"method": "r²SCAN", "program": "dft", "energy_above_hull_meV_per_atom": 7, "band_gap_eV": 0.53, "magnetic_order": "antiferromagnetic"}, "notes_on_the_results": {"notes": ["HSE06 can hold up moments and open a false gap in a compound of a 4d or 5d metal that is really a metal, as many ruthenates and molybdates are.", "The remaining notes are on the crystal's structure and ground state.", "The crystal lies 7 meV per atom above another structure of this formula, one from our own calculations in space group I4_1md.", "The ground state leaves out spin–orbit coupling, which is strong on Ru, and can change or remove the moments, and with them the order and any gap."]}, "run_times": {"this_property": ["HSE06 single point with band energies (24 atoms, 32 k-points, bands at 7 k-points, spin-polarised): 3.1 min on 16 vCPUs (AMD EPYC)."]}}